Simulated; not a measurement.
{"formula": "BaPtF", "space_group": "R-3m", "property": "relaxed structure and formation energy", "method": {"name": "r²SCAN", "program": "our DFT code", "known_error": "On oxides and halides in our tests, it missed measured formation enthalpies by 0.07 eV per atom and volumes by 1% on average. Its competing phases and elements may have used one too. Put on one zero, their energies agreed within 0.13 meV per atom in nine of ten, but about one magnetic run in fifty ended in another state."}, "notes": ["A learned potential took the relaxation's first steps, and DFT finished it. No distortion of lower symmetry was looked for, except any that an order of spins or orbitals brings, so the crystal may be unstable against one.", "The values with spin–orbit coupling rest on a further run, with no atom moved. All the others leave it out. In our tests on six compounds, our DFT code and VASP differed by 0.01 eV per atom on average in the coupling's effect on the formation energy.", "The hull is built from a list of measured and predicted phases of these elements, in the same method. Most of those were relaxed by a learned potential and then loosely by DFT, which in a few left the potential's cell as it was.", "In our tests the cohesive energies of 22 transition metals missed by 0.4 eV per atom on average, and a compound carries its elements' errors in proportion.", "The formation energy is relative to bcc Ba, fcc Pt and F₂ molecules.", "Our list of phases has no other structure of this formula, so none was compared."], "caution": "Some of these results are doubtful; see the notes after them.", "values": {"formation_energy_eV_per_atom": -2.457, "energy_above_hull_meV_per_atom": 66, "cohesive_energy_eV_per_atom": 5.32, "band_gap_eV": 0.54, "gap_is_direct": false, "least_direct_gap_eV": 1.27, "density_g_per_cm3": 8.41, "volume_Å3_per_atom": 23.13, "magnetic_order": "none", "formation_energy_with_spin_orbit_eV_per_atom": -2.434, "band_gap_with_spin_orbit_eV": 0.49, "least_direct_gap_with_spin_orbit_eV": 1.0, "dimensions_of_bonding": 3, "is_polar": false, "nearest_neighbours_Å": {"Pt–Pt": 2.53, "Ba–F": 2.69}, "neighbours": {"Ba": "4 F (1 at 2.69 and 3 at 2.71 Å) [BaF₄, all to one side, with angles of 69 and 108°]", "Pt": "3 Pt at 2.53 Å [trigonal plane]", "F": "4 Ba (1 at 2.69 and 3 at 2.71 Å) [FBa₄ tetrahedron]"}, "shortest_distances_of_other_pairs_Å": {"Ba–Pt": 3.42}, "lowest_mixture_of_other_formulas": [{"formula": "BaF2", "space_group": "Fm-3m", "share_of_atoms": 0.5, "formation_energy_eV_per_atom": -4.183, "structure_is_from": "the Materials Project"}, {"formula": "BaPt2", "space_group": "Fd-3m", "share_of_atoms": 0.5, "formation_energy_eV_per_atom": -0.863, "structure_is_from": "the Materials Project"}], "energy_above_that_mixture_meV_per_atom": 66}, "structure": {"cell": {"a": 4.382, "c": 25.036}, "sites": [["Ba", "6c", 0, 0, 0.0934], ["Pt", "6c", 0, 0, 0.3346], ["F", "6c", 0, 0, 0.2007]], "relaxed_in": "r²SCAN", "before_relaxation": {"source": "a calculated one from the Alexandria database", "space_group": "R-3m", "cell": {"a": 4.429, "c": 25.381}, "sites": [["Ba", "6c", 0, 0, 0.0931], ["Pt", "6c", 0, 0, 0.3346], ["F", "6c", 0, 0, 0.201]]}}, "notes_on_the_results": {"notes": ["With a gap as narrow as this crystal's, r²SCAN can put the wrong valley lowest, as it does in Ge.", "Through its 4 F, Ba shares edges with 3 Ba, and corners with 6 Ba (Ba–F–Ba 108°). That count leaves out Pt.", "The strongest bonds, judged by their lengths, form a three-dimensional network only if contacts that aren't among the listed neighbours are counted too, of which the shortest is Ba–Pt at 3.42 Å.", "No moments survive from a start with parallel spins.", "The band gap is indirect, from the zone-boundary point k = (0, 0.5, 1) to the zone-boundary point k = (0, 0, 1.5). The least direct gap lies at the zone-boundary point k = (0.5, 0, 0.5). Here k is in the reciprocal axes of the conventional cell.", "In our tests on compounds of Rh, Ir, Pd, Pt or Au with oxygen or a halogen, so narrow a gap in r²SCAN was typically 45 to 65% narrower than HSE06's, which may itself be too wide."]}, "run_times": {"relaxation_and_ground_state": ["The learned potential PET-MAD, first guess at the structure, which DFT may not use (6 atoms): 13 s on 4 vCPUs (AMD EPYC).", "Our DFT code, r²SCAN single point, 4 runs (6 atoms): from 6 s (100 k-points) to 11 s (392 k-points) on 4 vCPUs (AMD EPYC), summing to 34 s.", "Our DFT code, r²SCAN relaxation (6 atoms, 196 k-points, 5 steps): 13 s on 4 vCPUs (AMD EPYC).", "Our DFT code, r²SCAN single point with band energies, 2 runs (6 atoms, 196 k-points): 8 s (bands at 14 k-points) and 15 s (bands at 99 k-points) on 4 vCPUs (AMD EPYC).", "Our DFT code, r²SCAN+SOC single point with band energies (6 atoms, 100 k-points, bands at 9 k-points): 14 s on 4 vCPUs (AMD EPYC).", "Together these used 6.5 vCPU-minutes."]}}